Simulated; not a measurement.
{"material": "amorphous Hf₆₂Nb₂₃Sc₁₀Zr₅ oxide", "nominal_atomic_percent": {"Hf": 20.23, "Nb": 7.5, "O": 67.37, "Sc": 3.26, "Zr": 1.63}, "how_its_cells_were_made": "The learned potential PET-MAD-S 1.6 cooled 6 melts of about 99 atoms (starting temperature 4200 to 4400 K) at 92 to 97 K/ps, with its pressure corrected to DFT's, to 45% of their starting temperature, and then to 300 K in a few ps. VASP, in r²SCAN+rVV10 without spin, then relaxed each glass's atoms and volume at 0 K. Springs kept the hot anions from pairing. So fast a quench leaves more disorder than a real glass has, and the composition may really crystallise or unmix.", "cell": "Number 6 of 6. One cell's values scatter about the glass's.", "atoms_in_the_cell": {"Hf": 20, "Nb": 7, "O": 66, "Sc": 3, "Zr": 2}, "structure": {"method": "A learned potential's quench, last relaxed in r²SCAN+rVV10 by our DFT code.", "cubic_cell_side_angstrom": 10.678, "positions_angstrom": {"Hf": [[6.42, 8.73, 2.1], [6.17, 2.98, 2.7], [9.08, 1.21, 7.21], [2.26, 3.54, 10.45], [9.8, 3.58, 2.74], [1.56, 10.65, 3.68], [2.61, 3.09, 3.55], [6.89, 6.08, 4.53], [4.34, 3.8, 6.32], [1.78, 8.98, 0.79], [9.7, 3.68, 9.56], [5.93, 3.62, 10.08], [7.52, 4.13, 7.07], [1.77, 0.85, 8.53], [4.63, 0.59, 0.01], [2.18, 6.11, 6.21], [8.74, 0.75, 3.84], [4.2, 8.89, 7.81], [10.61, 1.14, 0.69], [7.64, 5.76, 1.23]], "Nb": [[4.69, 0.46, 4.52], [9.54, 8.22, 3.27], [7.84, 0.17, 10.14], [7.89, 7.38, 9.23], [0.61, 3.14, 5.92], [4.2, 6.52, 0.09], [3.61, 8.1, 4.26]], "O": [[6.42, 8.08, 8.22], [3.57, 9.66, 0.41], [6.35, 1.52, 9.74], [10.31, 7.07, 4.43], [9.87, 1.93, 5.38], [8.49, 5.0, 5.42], [7.54, 0.01, 8.04], [0.6, 3.89, 3.98], [3.06, 9.96, 4.99], [2.61, 6.54, 4.26], [8.12, 2.7, 3.37], [4.02, 7.53, 9.26], [4.73, 10.59, 8.75], [5.96, 4.92, 5.95], [9.11, 1.49, 9.45], [7.21, 3.73, 0.97], [9.74, 3.21, 7.51], [2.34, 8.82, 2.88], [6.32, 1.1, 3.76], [0.73, 7.85, 9.99], [7.35, 2.21, 6.59], [4.0, 4.57, 10.45], [8.79, 0.41, 1.07], [7.97, 7.65, 5.39], [9.03, 5.89, 10.2], [0.79, 7.43, 6.98], [0.78, 4.81, 9.91], [4.59, 3.47, 3.93], [1.76, 2.44, 7.24], [10.55, 8.11, 1.74], [6.32, 10.18, 0.67], [5.42, 3.31, 8.02], [3.23, 1.83, 9.78], [0.4, 5.03, 6.42], [6.2, 5.72, 10.2], [2.38, 9.65, 8.02], [9.87, 3.08, 0.8], [7.39, 7.67, 0.43], [3.52, 7.78, 6.24], [5.08, 7.26, 1.55], [9.09, 8.24, 7.68], [8.42, 10.57, 5.67], [5.05, 2.35, 1.11], [3.43, 5.19, 7.41], [5.01, 9.52, 3.36], [1.95, 3.3, 1.65], [1.38, 0.12, 1.7], [9.56, 5.44, 1.99], [6.6, 4.98, 2.92], [0.84, 10.38, 10.05], [5.51, 9.92, 6.25], [8.21, 5.97, 7.8], [10.37, 1.53, 2.79], [10.37, 9.85, 3.98], [7.74, 3.77, 9.07], [5.33, 7.26, 4.31], [0.76, 2.27, 9.74], [7.78, 7.2, 2.84], [3.48, 1.15, 3.21], [8.0, 9.62, 3.11], [2.54, 4.08, 5.37], [0.07, 0.16, 7.56], [4.49, 1.68, 6.05], [2.45, 6.72, 0.81], [8.62, 9.18, 9.8], [1.66, 1.74, 4.73]], "Sc": [[0.22, 6.34, 0.45], [5.84, 1.24, 7.63], [0.37, 8.89, 8.35]], "Zr": [[9.64, 6.6, 6.36], [7.38, 9.15, 6.59]]}}, "density": {"method": "The volume that VASP's r²SCAN+rVV10 gave after the learned potential's quench.", "known_error": "It was 4% from the measured density (root mean square) in 45 oxide glasses and dense films.", "g_per_cm3": 7.63}, "thermal_conductivity": {"method": "Calculated by the harmonic theory of Allen and Feldman, in r²SCAN+rVV10 without spin, by our plane-wave PAW DFT code. That relaxed the cell's atoms again at its volume, to 0.003 eV/Å, and found its force constants by perturbation theory, at 500 eV and Γ. They were interpolated to 4×4×4 wavevectors, with the long-ranged forces of the Born charges. A mode's diffusivity sums its couplings to the others by the heat flux, and we gave that sum's delta function a Gaussian's standard deviation of 1.2 meV, which is four spacings of the lower half of the modes. The modes have Bose–Einstein statistics, and the structure is frozen at every temperature. Anharmonicity, the long free paths of sound waves, any electrons' heat and a film's interfaces are left out.", "known_error": "It usually reads low, and it failed its check on films. For about 55 bulk oxide glasses at room temperature, it gave a median 0.8 of the measured value, and 0.65 to 1.1 for eight in ten. About a quarter of those were measured as diffusivities, which we multiplied by our own heat capacities. For 19 oxide and nitride films the median was 0.8 too, but that range was 0.5 to 1.6, and it predicted the changes between one laboratory's films no better than assuming none. In–Zn and In–Ga–Zn oxides read 0.45 to 0.75, and no oxide of Hf or Zr could be checked. Other temperatures are nearly unchecked, and the cold values can be much lower still, as Si₃N₄'s was at 100 K.", "at_300_k_w_per_m_k": 0.841, "along_x_y_and_z_at_300_k_w_per_m_k": [0.858, 0.887, 0.778], "by_temperature_w_per_m_k": {"100 K": 0.39, "150 K": 0.551, "200 K": 0.677, "250 K": 0.771, "300 K": 0.841, "400 K": 0.929, "500 K": 0.979, "600 K": 1.01}}, "dielectric_response": {"method": "Perturbation theory in r²SCAN+rVV10 by our DFT code, on a shifted 2×2×2 mesh, with the ions' part from the harmonic modes at Γ. One soft mode can dominate that part in a cell.", "known_error": "These weren't themselves checked against measurements. In 356 oxide cells both constants were a median 2% above those of a method in VASP, whose static constant erred by about 25% against measured oxides. That one was 1.6 to 1.8 times too high for five of nine films with much La or Zr, and only 0.4 to 0.6 of the four highest measured constants, those of Nb₂O₅, SrTa₂O₆, LaLuO₃ and a bismuth borate.", "electronic_dielectric_constant": 4.56, "static_dielectric_constant": 20.1, "mean_born_charges_e": {"Hf": 5.12, "Nb": 5.88, "O": -2.51, "Sc": 3.95, "Zr": 5.17}}, "run_times": ["r²SCAN+rVV10 relaxation, perturbation theory with a field and Allen–Feldman sums in our DFT code (98 atoms): 896 s on 16 vCPUs (AMD EPYC)."]}